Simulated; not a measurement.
{"formula": "Li2In2SiSe6", "space_group": "Cc", "property": "the gap and the moments in a hybrid functional", "method": {"name": "a hybrid functional, starting from the crystal as relaxed in r²SCAN+rVV10", "program": "dft", "settings": {"hybrid": "r2SCANh"}, "run_in": "r²SCANh", "as_run": ["The DFT code calculated the crystal as relaxed in r²SCAN+rVV10, with no atom moved, in r²SCANh, which has 10% exact exchange at every range, with the rest of exchange and correlation from r²SCAN."], "in_general": "Bands and any moments are made self-consistent in the hybrid from the ground state's magnetic order, with atoms held and without spin–orbit coupling. The less a crystal screens, the more exact exchange it needs. In our tests against 125 nonmagnetic solids' measured gaps, HSE06 was mostly nearer where PBE0 gave under 5 eV, which averaged 0.5 too wide. PBE0 was nearer above. Beyond 6.5 eV both fell short. The DFT code gives the levels and the moments, and our own scripts find the band edges among them."}, "notes": ["The DFT code calculated the crystal as relaxed in r²SCAN+rVV10, with no atom moved, in r²SCANh, which has 10% exact exchange at every range, with the rest of exchange and correlation from r²SCAN."], "structure": {"cell": {"a": 12.67, "b": 7.368, "c": 12.614, "beta": 109.92}, "sites": [["Li", "4a", 0, 0.1016, 0], ["Li", "4a", 0.2102, 0.3007, 0.6654], ["In", "4a", 0.0222, 0.4035, 0.3127], ["In", "4a", 0.3441, 0.0674, 0.0095], ["Si", "4a", 0.2749, 0.2328, 0.2516], ["Se", "4a", 0.0178, 0.2544, 0.4978], ["Se", "4a", 0.1979, 0.2638, 0.0627], ["Se", "4a", 0.2044, 0.0191, 0.8029], ["Se", "4a", 0.2305, 0.4795, 0.335], ["Se", "4a", 0.3959, 0.2364, 0.6222], ["Se", "4a", 0.4635, 0.2485, 0.3021]], "relaxed_in": "r²SCAN+rVV10", "starting_structure": "a measured one from the Crystallography Open Database"}, "values": {"band_gap_by_r²SCANh_in_eV": 2.53}, "notes_on_the_results": {"notes": ["Band gap (r²SCANh): 2.53 eV, direct, at Γ. r²SCAN+rVV10's own gap is 1.95 eV, and direct."]}, "run_times": {"this_calculation": ["r²SCANh single point with band energies (22 atoms, 24 k-points, bands at 2 k-points): 49 s on 32 vCPUs (AMD EPYC)."]}}